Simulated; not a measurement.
{"formula": "NaLuS2", "space_group": "R-3m", "property": "the band gap in LAK, TASK, mTASK or HLE17, semilocal stand-ins for a hybrid", "method": {"name": "a meta-GGA made for gaps, starting from the crystal as relaxed in r²SCAN", "program": "VASP 6.6.1", "settings": {"functional": "mTASK"}, "run_in": "mTASK", "in_general": "Each meta-GGA is self-consistent on the ground state's structure and magnetic order, without spin–orbit coupling. Against measured gaps, our mean signed errors for s–p semiconductors and for insulators over 4.5 eV were: TASK +0.1 and −0.5 eV, mTASK +0.4 and +0.5, LAK −0.2 and −2.4, HLE17 −0.3 and −1.7, and r²SCAN −0.6 and −2.5. All were low for oxides with empty d shells, and TASK averaged −0.7 in oxides and fluorides. VASP gives the levels, and our own scripts find the band edges. Any check in GPAW calls Libxc through a wrapper of our own for LAK and HLE17, and makes some of its PAW files afresh."}, "structure": {"cell": {"a": 3.886, "c": 19.825}, "sites": [["Na", "3a", 0, 0, 0], ["Lu", "3b", 0, 0, 0.5], ["S", "6c", 0, 0, 0.2414]], "relaxed_in": "r²SCAN", "starting_structure": "a measured one from the Crystallography Open Database"}, "values": {"band_gap_in_mTASK_in_eV": 3.88, "excess_of_the_least_direct_gap_over_the_band_gap_in_mTASK_in_eV": 1.02}, "notes_on_the_results": {"notes": ["Band gap in mTASK, by VASP, on the structure that r²SCAN gave: 3.88 eV, indirect, from Γ to the zone-boundary point k = (0, 0.5, 1). The least direct gap is 4.90 eV, at the zone-boundary point k = (0, 0.5, 1). Here k is in the reciprocal axes of the conventional cell.", "Band gap in r²SCAN itself, by our DFT code in the ground state: 2.68 eV, indirect, from Γ to the zone-boundary point k = (0, 0.5, 1)."]}, "run_times": {"this_calculation": ["VASP, mTASK ground state and band-edge search (4 atoms, 108 k-points): 51 s on 16 vCPUs (Intel Xeon)."]}}